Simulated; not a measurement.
{"material": "amorphous SiO₂/largely crystalline HfO₂ with an oxide layer of 75% Yb and 25% Ta", "family": "dipole layers between amorphous silica and largely crystalline hafnia", "design": {"dopant": "Yb", "codopant": "Ta", "share": 25}, "added_cations_1e14_per_cm2": {"Ta": 1.81, "Yb": 5.44}, "method": "Learned potentials made this structure. NEP89 quenched the two films, and PET-MAD relaxed them, and then, with every mass set to 25 u, melted the middle of the stack at 5000 K, held it at 3200 K for 4.5 ps, cooled it to 1400 K in 9 ps and then to 100 K, and relaxed it. r²SCAN in VASP at 420 eV (PAW, Γ point, dipole correction) then relaxed it for up to 12 steps, towards 0.12 eV/Å. Atoms tagged 0 stayed where the potentials put them, and those tagged 2 moved as one body. A threshold shift is the vacuum step of a blank, which is the same stack with a layer of HfO₂, less this stack's. The learned potential is poor for open 4f shells, so it melted Lu in place of Yb, and only the DFT relaxation tells the two apart. There Yb is trivalent, with its 4f electrons held in the core, so their levels are left out of the gap. Our DFT code has no PAW file of Eu, Gd or Yb with 4f in the core, so VASP calculated these cells. The undoped ones are our DFT code's.", "check_against_measurements": "This method missed its check: for six elements, differences between mean shifts were 0.32 V off, where 0.25 was allowed and predicting no change gives 0.44. That supports a large change's direction, and not its size. The other quantities are unchecked. No measured shift was compared for Yb.", "limits": "There is no silicon channel, gate metal or fixed charge, and the layer was put at the interface by hand. The potentials have no explicit long-range electrostatics. PET-MAD's energies favour large dipoles more than r²SCAN's do, so it probably exaggerates differences between layers. The slab's free faces can set its gap. The melt's height is fixed by an assumed volume for each oxide, which the added thickness mostly repeats.", "note": "This is one small glass. Its step scatters from glass to glass by 0.6 to 1.2 V, depending on the layer, so only the mean of many is a prediction. A state's shares are of its weight inside VASP's PAW spheres, and another division would give other shares.", "zero_of_the_shifts": "The blank only adds HfO₂ to HfO₂, which should shift nothing, yet its vacuum step lies 0.26 ± 0.05 V from that of the stack with no layer, for an unknown cause. So the zero of these shifts is unsure by about that much, and those from the blank were mostly more negative than the measured ones.", "threshold_shift_of_all_cells_V": {"mean": 0.003, "standard_error": 0.075, "cells": 128, "mean_from_the_stack_with_no_layer": 0.268}, "r2SCAN": {"vacuum_step_hafnia_less_silica_eV": -2.669, "slab_gap_eV": 3.756, "highest_filled_state_shares": {"O": 0.96, "Si": 0.01, "Hf": 0.0, "Yb": 0.03, "Ta": 0.0}, "lowest_empty_state_shares": {"O": 0.14, "Si": 0.0, "Hf": 0.86, "Yb": 0.0, "Ta": 0.0}, "threshold_shift_V": 1.524, "largest_force_left_eV_per_angstrom": 0.841, "dopants": {"Ta": {"effective_coordination_number": 4.3, "oxygen_bond_angstrom": 1.891, "share_of_its_oxygens_on_Si": 0.22, "share_of_its_oxygens_on_Hf": 0.33}, "Yb": {"effective_coordination_number": 5.44, "oxygen_bond_angstrom": 2.211, "share_of_its_oxygens_on_Si": 0.23, "share_of_its_oxygens_on_Hf": 0.62}}, "Si_O_Si_bridges": 45, "oxygens_on_one_Si": 6, "O_O_bonds": 0}, "structure_from_the_learned_potentials": {"cell_angstrom": [10.5, 10.5, 29.0], "elements": "O O O O O O O O O Si O O Si Si O Si Si Si O O O O O O O Si O O O O O Si O O O O O O O O O O Si Si Si O Si O O O Si O O O Si Si O O Si Si Si O Si O Si Si O O Si O Si Si O Hf O O Hf Hf Hf O O Hf Hf O O O O Hf O O O O Hf Hf Hf Hf Hf O O O O Hf Hf O O O Hf O Hf O O O Hf Hf O O Hf O O Hf O Hf O O O Hf Hf O O O O O O Hf O O O O O O O O O O O O Yb Ta O Yb Ta O O Yb O O O O O O O Yb O O Yb Yb", "tags": "0110111011010100010100100010011100100001110011011111110100010000010011112111221212211112112211111122211222221222112122222212122111112212221211111111111111111111111111", "positions_angstrom": [[2.528, 2.356, 7.662], [2.07, 7.058, 10.814], [9.743, 0.85, 10.057], [9.384, 2.866, 5.389], [2.53, 3.037, 14.622], [9.717, 3.446, 10.494], [9.806, 10.381, 12.978], [5.701, 1.542, 8.047], [5.351, 2.035, 10.74], [2.249, 8.217, 9.674], [9.777, 0.232, 5.659], [8.925, 8.192, 18.076], [1.121, 2.605, 8.436], [9.662, 1.501, 12.982], [4.651, 5.591, 5.12], [5.046, 5.304, 8.274], [5.757, 1.38, 6.435], [10.03, 9.808, 9.639], [10.267, 6.33, 7.475], [8.374, 1.871, 11.996], [6.161, 8.542, 7.777], [0.676, 4.146, 8.28], [8.622, 5.179, 14.759], [8.3, 8.687, 6.108], [2.06, 7.514, 8.26], [2.782, 2.344, 6.044], [3.067, 1.959, 12.012], [6.246, 7.569, 5.334], [6.214, 5.723, 7.242], [0.545, 2.187, 12.482], [1.106, 9.394, 9.793], [9.18, 4.934, 11.015], [2.756, 3.814, 5.356], [6.211, 10.37, 5.96], [7.584, 2.338, 9.482], [10.495, 1.789, 7.595], [9.468, 9.701, 8.114], [2.093, 6.323, 5.95], [4.251, 1.66, 5.821], [3.738, 8.877, 9.471], [1.508, 2.291, 9.97], [5.97, 8.72, 10.565], [6.706, 8.83, 6.28], [8.045, 3.649, 5.976], [1.481, 5.92, 11.867], [4.915, 0.077, 12.358], [3.29, 5.213, 5.938], [7.335, 9.67, 12.505], [2.031, 4.368, 11.614], [4.929, 6.617, 9.22], [4.64, 1.657, 12.147], [5.515, 4.01, 9.108], [5.308, 8.114, 13.206], [7.926, 4.726, 11.957], [1.117, 7.121, 6.989], [8.82, 2.105, 10.446], [1.428, 1.684, 5.395], [7.371, 4.934, 5.148], [9.78, 4.975, 8.241], [1.749, 2.75, 11.515], [6.162, 5.963, 5.637], [6.855, 2.518, 5.999], [9.676, 9.382, 6.543], [8.59, 4.231, 7.416], [10.389, 1.69, 5.963], [5.243, 8.225, 9.19], [3.717, 4.89, 7.468], [0.492, 8.458, 6.298], [5.81, 9.213, 12.146], [9.034, 5.6, 9.542], [5.982, 2.486, 9.334], [8.859, 9.214, 12.325], [3.596, 9.07, 23.88], [3.645, 9.296, 17.51], [3.574, 0.13, 20.26], [7.074, 0.15, 16.166], [1.847, 2.669, 23.45], [1.848, 7.918, 23.448], [1.956, 1.398, 19.692], [7.099, 6.629, 23.817], [5.192, 2.614, 13.416], [3.596, 5.254, 22.35], [5.347, 7.917, 23.449], [3.623, 7.802, 19.127], [5.313, 8.241, 16.927], [1.899, 5.211, 18.198], [7.142, 5.502, 20.133], [0.1, 0.004, 22.349], [6.825, 7.95, 19.313], [0.05, 3.033, 16.628], [0.095, 3.82, 23.874], [5.346, 9.384, 22.061], [1.906, 6.632, 19.7], [5.239, 1.213, 19.841], [0.061, 4.005, 18.316], [8.947, 1.416, 19.779], [5.604, 1.418, 16.672], [7.122, 0.593, 20.305], [0.098, 6.63, 23.816], [3.598, 1.38, 23.823], [1.848, 4.133, 22.058], [7.103, 9.043, 17.488], [5.317, 6.696, 19.66], [8.849, 9.388, 22.057], [1.849, 1.407, 21.868], [8.85, 6.659, 21.862], [8.847, 2.667, 23.443], [0.098, 9.071, 23.874], [10.483, 9.615, 18.084], [7.094, 3.818, 23.87], [5.344, 1.405, 21.862], [7.098, 1.378, 23.814], [8.754, 6.705, 19.535], [3.669, 4.011, 18.504], [5.347, 6.656, 21.865], [8.708, 0.185, 18.206], [5.345, 2.668, 23.444], [8.846, 4.136, 22.055], [8.853, 1.408, 21.861], [0.096, 5.253, 22.348], [1.85, 6.655, 21.865], [7.097, 0.002, 22.348], [0.088, 0.122, 20.06], [3.597, 3.821, 23.876], [0.239, 2.658, 19.812], [7.096, 5.253, 22.348], [3.597, 0.003, 22.354], [5.736, 2.582, 18.45], [3.661, 2.655, 19.983], [3.63, 5.379, 20.206], [2.171, 2.638, 18.022], [2.824, 8.348, 16.038], [1.85, 9.382, 22.056], [8.848, 7.92, 23.445], [8.595, 2.849, 18.446], [3.597, 6.628, 23.82], [0.097, 1.379, 23.82], [5.345, 4.134, 22.054], [0.044, 5.616, 20.16], [7.098, 9.069, 23.874], [8.966, 5.382, 18.055], [5.467, 10.445, 18.224], [0.791, 7.998, 18.971], [7.032, 2.874, 16.057], [3.815, 0.577, 16.286], [5.803, 5.048, 14.39], [7.099, 4.216, 17.759], [8.86, 6.968, 14.853], [0.112, 0.197, 16.351], [5.237, 7.113, 15.013], [4.149, 3.914, 14.78], [10.374, 5.751, 11.732], [10.346, 7.255, 15.856], [8.892, 1.597, 16.357], [9.067, 7.859, 13.198], [5.255, 5.361, 18.147], [9.231, 8.939, 10.764], [1.799, 6.445, 13.338], [3.577, 5.617, 15.379], [7.386, 7.67, 15.766], [1.957, 10.466, 18.181], [7.407, 3.711, 13.728], [4.412, 3.289, 16.51], [9.092, 2.158, 14.317], [1.786, 1.626, 16.172], [1.8, 6.73, 15.338]]}, "structure_after_r2SCAN": {"cell_angstrom": [10.5, 10.5, 29.0], "elements": "O O O O O O O O O Si O O Si Si O Si Si Si O O O O O O O Si O O O O O Si O O O O O O O O O O Si Si Si O Si O O O Si O O O Si Si O O Si Si Si O Si O Si Si O O Si O Si Si O Hf O O Hf Hf Hf O O Hf Hf O O O O Hf O O O O Hf Hf Hf Hf Hf O O O O Hf Hf O O O Hf O Hf O O O Hf Hf O O Hf O O Hf O Hf O O O Hf Hf O O O O O O Hf O O O O O O O O O O O O Yb Ta O Yb Ta O O Yb O O O O O O O Yb O O Yb Yb", "tags": "0110111011010100010100100010011100100001110011011111110100010000010011112111221212211112112211111122211222221222112122222212122111112212221211111111111111111111111111", "positions_angstrom": [[2.528, 2.356, 7.662], [2.152, 7.1, 10.918], [9.837, 0.847, 10.031], [9.384, 2.866, 5.389], [2.901, 2.689, 14.479], [9.789, 3.46, 10.45], [9.98, 10.304, 12.806], [5.701, 1.542, 8.047], [5.563, 1.888, 10.657], [2.294, 8.197, 9.69], [9.777, 0.232, 5.659], [9.47, 7.834, 18.108], [1.121, 2.605, 8.436], [9.88, 1.421, 12.824], [4.651, 5.591, 5.12], [5.046, 5.304, 8.274], [5.757, 1.38, 6.435], [10.09, 9.798, 9.601], [10.267, 6.33, 7.475], [8.531, 1.867, 11.946], [6.161, 8.542, 7.777], [0.676, 4.146, 8.28], [9.22, 5.05, 14.688], [8.3, 8.687, 6.108], [2.06, 7.514, 8.26], [2.782, 2.344, 6.044], [3.289, 1.994, 11.866], [6.246, 7.569, 5.334], [6.214, 5.723, 7.242], [0.759, 2.13, 12.398], [1.157, 9.387, 9.786], [9.239, 4.946, 10.968], [2.756, 3.814, 5.356], [6.211, 10.37, 5.96], [7.692, 2.362, 9.385], [10.495, 1.789, 7.595], [9.468, 9.701, 8.114], [2.093, 6.323, 5.95], [4.251, 1.66, 5.821], [3.777, 8.866, 9.471], [1.589, 2.342, 9.951], [6.033, 8.638, 10.567], [6.706, 8.83, 6.28], [8.045, 3.649, 5.976], [1.532, 5.938, 11.95], [4.986, -0.038, 12.33], [3.29, 5.213, 5.938], [7.454, 9.682, 12.442], [2.159, 4.404, 11.676], [4.932, 6.604, 9.227], [4.819, 1.542, 12.029], [5.54, 4.004, 9.112], [5.571, 8.01, 13.245], [8.031, 4.739, 11.967], [1.117, 7.121, 6.989], [8.906, 2.114, 10.371], [1.428, 1.684, 5.395], [7.371, 4.934, 5.148], [9.78, 4.975, 8.241], [1.932, 2.782, 11.468], [6.162, 5.963, 5.637], [6.855, 2.518, 5.999], [9.676, 9.382, 6.543], [8.59, 4.231, 7.416], [10.389, 1.69, 5.963], [5.274, 8.206, 9.191], [3.717, 4.89, 7.468], [0.492, 8.458, 6.298], [5.942, 9.124, 12.146], [8.992, 5.604, 9.515], [6.082, 2.496, 9.279], [8.955, 9.166, 12.224], [4.079, 8.687, 23.534], [4.131, 8.943, 17.395], [4.043, -0.242, 19.9], [7.5, -0.214, 15.966], [2.33, 2.286, 23.104], [2.33, 7.535, 23.102], [2.4, 1.045, 19.382], [7.582, 6.246, 23.471], [5.491, 2.489, 13.244], [4.079, 4.871, 22.004], [5.83, 7.534, 23.103], [4.144, 7.504, 19.034], [5.825, 7.824, 17.021], [2.37, 4.903, 17.77], [7.561, 5.06, 19.823], [0.584, -0.378, 22.003], [7.348, 7.564, 19.177], [0.488, 2.637, 16.394], [0.578, 3.437, 23.528], [5.829, 9.002, 21.714], [2.422, 6.27, 19.304], [5.703, 0.89, 19.534], [0.533, 3.608, 18.03], [9.44, 0.979, 19.436], [6.036, 1.064, 16.399], [7.6, 0.221, 19.964], [0.581, 6.247, 23.47], [4.081, 0.997, 23.476], [2.331, 3.75, 21.712], [7.622, 8.708, 17.359], [5.783, 6.363, 19.303], [9.332, 9.005, 21.71], [2.332, 1.024, 21.522], [9.333, 6.276, 21.516], [9.33, 2.284, 23.097], [0.581, 8.689, 23.528], [11.019, 9.167, 17.592], [7.577, 3.435, 23.524], [5.827, 1.022, 21.516], [7.581, 0.995, 23.467], [9.134, 6.271, 19.322], [4.184, 3.6, 18.217], [5.83, 6.273, 21.519], [9.222, -0.233, 17.862], [5.828, 2.285, 23.098], [9.329, 3.754, 21.709], [9.336, 1.026, 21.514], [0.58, 4.87, 22.002], [2.333, 6.272, 21.519], [7.58, -0.381, 22.002], [0.601, -0.302, 19.727], [4.08, 3.438, 23.53], [0.67, 2.275, 19.527], [7.579, 4.871, 22.002], [4.08, -0.38, 22.008], [6.133, 2.298, 18.179], [4.112, 2.276, 19.722], [4.078, 5.009, 19.851], [2.578, 2.358, 17.803], [3.634, 7.9, 15.781], [2.333, 8.999, 21.71], [9.331, 7.537, 23.099], [9.011, 2.444, 18.156], [4.08, 6.246, 23.474], [0.58, 0.996, 23.474], [5.828, 3.752, 21.708], [0.567, 5.388, 19.828], [7.581, 8.687, 23.527], [9.455, 4.996, 17.801], [5.923, 10.123, 17.966], [1.77, 7.597, 17.962], [7.429, 2.514, 15.826], [4.28, 0.193, 16.069], [6.229, 4.81, 14.594], [7.547, 3.906, 17.432], [9.339, 6.884, 14.71], [0.559, -0.13, 15.988], [5.461, 6.891, 15.015], [4.49, 3.654, 14.578], [10.459, 5.757, 11.619], [10.722, 7.573, 15.754], [9.301, 1.238, 16.125], [9.168, 7.809, 13.074], [5.698, 5.038, 17.806], [9.257, 8.893, 10.659], [1.604, 6.364, 13.515], [3.797, 5.369, 14.928], [7.854, 7.436, 15.699], [2.4, 10.212, 17.804], [7.798, 3.622, 13.716], [4.772, 2.94, 16.285], [9.391, 2.045, 14.199], [2.255, 1.268, 15.944], [2.09, 6.481, 15.536]]}, "run_times": ["melt and quench of 2 cells with the learned potential PET-MAD, 64 runs (166 atoms): 2,061 to 5,567 s each on 4 vCPUs (AMD EPYC, Intel Xeon).", "r²SCAN relaxation in VASP, 128 runs (166 atoms): 935 to 7,889 s each on 16 vCPUs (AMD EPYC, Intel Xeon).", "HSE06 single point in VASP, 4 runs (166 atoms): 1,552 to 1,945 s each on 16 vCPUs (AMD EPYC)."]}